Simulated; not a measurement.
{"step": "Al(C2H5)F* → AlF* + C2H5*", "face": "Ni₂Al₃(10-11)", "about": "Part of a network of reactions for the thermal atomic layer deposition of Ni2Al3 on itself. The slab was cut from the crystal at rev-vdW-DF2's lattice (a = 4.023, c = 4.895 Å), and is 8.5 Å thick, with its lowest 56% of atoms held and Al outermost. In rev-vdW-DF2 it had the lowest surface energy of 27 endings of 9 low-index faces that aren't polar, each in its smallest cell, at chemical potentials midway between those of the film's equilibria with its two neighbouring solids. In rev-vdW-DF2's tests of this slab with Cl, CO and an adatom, a finer k-mesh than the energies' moved an energy of adsorption by up to 0.01 eV (0.9%), a wider cell (where the site was the same) by 0.01 eV (0.9%), and more held layers by 0.04 eV (2.9%), where the percentages are of those energies' mean size.", "method": "Plane-wave PAW DFT in our DFT code. rev-vdW-DF2 made the structures and vibrations, from starts that learned potentials proposed, and r²SCAN+rVV10, optB88-vdW and RPBE are single points on those structures. optB88-vdW is close kin to rev-vdW-DF2, so their agreement shows little, and RPBE has no dispersion, so it binds large fragments too weakly. A star marks what is adsorbed. Each fragment is alone in its cell on a clean face, where a film that grows is crowded and rough. Energies are electronic, with no zero-point energy unless they say so. The slab is Al60Ni30, with its lowest 50 atoms held, in a cell of 1.21 nm² by 27.5 Å, with a dipole correction. Its k-mesh is 2×2 shifted for structures and 3×3 for energies, which are extrapolated from a Gaussian smearing of 0.2 eV. Each energy had a search for lower electronic states. rev-vdW-DF2's also tested for a magnet, and the other methods have spin only where it found one. Wavenumbers are with the slab held still, so by the reduced mass the stretch of a bond to one of its atoms is too low, by up to about half where that atom is much the lighter. Reactants and products are each at their lowest found, and apart, from runs that aren't among those timed here. Atoms count as bonded within 1.22 times the sum of their covalent radii plus 0.1 Å, and hollows of different stacking aren't told apart.", "search": "The learned potential PET-MAD began 18 scans and 40 guesses with the bonds half made, and refined the lowest, which it also tried at 24 other places. Another learned potential climbed from 32 copies of the lowest tops. DFT tried 1 of the lowest paths, and a lower one may exist. Moves between sites and conformers are taken to be faster than the step. One calculator jumped between all these structures, which is the likely cause of any warning on its trajectory's energy.", "known_errors": ["Against 15 barriers of small molecules on Ru, Rh, Ir and NiAl, derived from measurements (three are those of functionals that match molecular beams, one of them RPBE), the mean absolute error was 0.41 eV (46% of the mean size) in rev-vdW-DF2, 0.50 (55%) in r²SCAN+rVV10, 0.35 (39%) in optB88-vdW and 0.16 (18%) in RPBE. On average rev-vdW-DF2 put the 7 from the gas 0.56 eV (77%) too low, the 5 splittings on the surface 0.29 eV (31%) too low and the 3 recombinations 0.28 eV (22%) too high. In rev-vdW-DF2, 29 differences between them of over 0.2 eV (0.87 on average) were 58% off, and 86% had the right sign. So rev-vdW-DF2 missed our pass mark (0.2 eV and 25%, with differences under 50% off and 85% right in sign). RPBE met it. Trends between faces are barely tested. No measured case had a halogen, a precursor or a large ligand, or was on Mo or a silicide.", "In all 26 whole reactions that were checked against tabulated enthalpies (of metal halides, carbonyls and RuO₄), all four methods put the way from the gaseous precursor to the film too far uphill, by a mean 1.6 to 1.9 eV a molecule (47% to 57% of the mean size). Their spread doesn't show this error, and how it's shared among the steps is unknown.", "A random 162 steps were searched again on PET-MAD alone, about three times as hard and from another seed. In rev-vdW-DF2 its top was over 0.1 eV lower (about 14% of a typical barrier) in 24, and that much higher in 11. Only 10 of the lower ones were converged saddles that lead to the products, and those were at most 0.5 eV lower.", "As a test of the program alone, VASP made r²SCAN+rVV10 single points on the same structures for 1099 steps of smaller fragments without spin. Its barriers differed from our DFT code's by a mean 0.004 eV (0.6% of their mean size), and by at most 0.03."], "outcome": "The top is a saddle that was converged on DFT's forces, with a negative curvature along its mode. DFT relaxations from its two sides gave the structures before and after it. Those could stop at 0.05 eV/Å, so either may be a shelf and no true minimum.", "top_above_the_reactants_eV": {"rev-vdW-DF2": 0.39, "r²SCAN+rVV10": 0.44, "optB88-vdW": 0.41, "RPBE": 0.52, "range": "0.13 eV, 30% of their mean size (0.05 eV without RPBE)"}, "reaction_energy_eV": {"rev-vdW-DF2": -0.36, "r²SCAN+rVV10": -0.26, "optB88-vdW": -0.36, "RPBE": -0.41, "range": "0.15 eV, 43% of their mean size (0.10 eV without RPBE)", "signs": "agree"}, "rates": {"about": "By transition-state theory, at kT/h over the highest in free energy of the top and the two sides, with no tunnelling, diffusion or count of equivalent paths. Where two fragments meet, a constant is per site, and is to be multiplied by both coverages. The adsorbate's atoms vibrate harmonically on a rigid slab, with imaginary modes and those under 50 cm⁻¹ raised to that, which understates the entropy of what is loosely bound.", "°C": [200, 300, 400], "forward": {"rev-vdW-DF2_zero_point_change_to_the_top_eV": -0.03, "rev-vdW-DF2_prefactor_over_the_top_at_300_°C_per_s": "2.1e+12", "log10_rate_constant_per_s": {"rev-vdW-DF2": [8.4, 9.1, 9.6], "r²SCAN+rVV10": [7.9, 8.7, 9.2], "optB88-vdW": [8.2, 8.9, 9.5], "RPBE": [7.1, 8.0, 8.7], "range": [1.3, 1.1, 0.9], "range_without_RPBE": [0.5, 0.4, 0.4]}}, "backward": {"rev-vdW-DF2_zero_point_change_to_the_top_eV": -0.01, "rev-vdW-DF2_prefactor_over_the_top_at_300_°C_per_s": "1.6e+12", "log10_rate_constant_per_s": {"rev-vdW-DF2": [4.3, 5.7, 6.7], "r²SCAN+rVV10": [4.8, 6.1, 7.0], "optB88-vdW": [4.0, 5.5, 6.5], "RPBE": [2.4, 4.1, 5.4], "range": [2.4, 2.0, 1.6], "range_without_RPBE": [0.8, 0.6, 0.5]}}}, "in_rev-vdW-DF2": {"apart": {"Al(C2H5)F*": "Al to 4 Al; F to 1 Al", "AlF*": "Al to 4 Al", "C2H5*": "C to 1 Al"}, "along_the_path": {"before": {"eV_against_the_top_on_the_structures_mesh": -0.05, "parting_Al1–C2_Å": 2.15, "bonded": "Al to 4 Al; C to 1 Al"}, "top": {"eV_against_the_top_on_the_structures_mesh": 0.0, "parting_Al1–C2_Å": 2.58, "bonded": "Al to 4 Al; C to 1 Al"}, "after": {"eV_against_the_top_on_the_structures_mesh": -0.04, "parting_Al1–C2_Å": 3.06, "bonded": "Al to 4 Al; C to 1 Al"}}, "at_the_top": {"bonds_to_the_slab_Å": {"Al1–Al(s)": [2.58, 2.66, 2.69, 2.69], "C2–Al(s)": [2.1]}, "own_bonds_Å": {"C2–H3": 1.11, "C2–H4": 1.11, "C2–C5": 1.53, "C5–H6": 1.1, "C5–H7": 1.11, "C5–H8": 1.1, "Al1–F9": 1.68}, "bader_charge_e": -0.8, "bader_charges_e": {"Al1": 0.85, "C2": -0.72, "H3": -0.02, "H4": -0.0, "C5": 0.03, "H6": 0.01, "H7": -0.06, "H8": -0.01, "F9": -0.89}, "work_function_eV": {"clean": 3.87, "with_it": 4.39}, "largest_move_of_a_slab_atom_Å": 0.44, "wavenumbers_cm-1": "38i 69 76 88 137 153 158 187 220 265 384 536 769 858 931 983 1149 1188 1357 1384 1409 1433 2854 2860 2918 2949 2980", "structure_Å": "Al1 0.00 0.00 1.89; C2 1.26 2.21 2.34; H3 1.17 3.31 2.26; H4 0.43 1.96 3.03; C5 2.59 1.84 3.01; H6 2.65 2.21 4.04; H7 3.45 2.28 2.46; H8 2.75 0.75 3.04; F9 -0.04 -0.23 3.55; Al(s) 1.69 -0.86 0.03; Al(s) -1.61 1.10 0.04; Al(s) 1.09 1.86 0.28; Al(s) -1.00 -1.60 0.12"}}, "run_times": ["a search for a fragment's poses with the learned potential PET-MAD (99 atoms): 536 s on 16 vCPUs (AMD EPYC).", "a search for a step's saddles with the learned potential PET-MAD (99 atoms): 1,395 s on 16 vCPUs (AMD EPYC).", "rev-vdW-DF2 search for a saddle and its ends in our DFT code, with the learned potential PET-MAD choosing the steps (99 atoms): 371 s on 16 vCPUs (AMD EPYC).", "rev-vdW-DF2 relaxation of a slab in our DFT code (90 atoms): 31 s on 16 vCPUs (AMD EPYC).", "rev-vdW-DF2 single point on a slab in our DFT code, with a search for lower electronic states, 3 runs (90 to 99 atoms): 22 to 587 s each on 16 vCPUs (AMD EPYC, Intel Xeon).", "r²SCAN+rVV10 single point on a slab in our DFT code, with a search for lower electronic states, 2 runs (90 to 99 atoms): 138 to 209 s each on 16 vCPUs (AMD EPYC, Intel Xeon).", "optB88-vdW single point on a slab in our DFT code, with a search for lower electronic states, 2 runs (90 to 99 atoms): 59 to 123 s each on 16 vCPUs (AMD EPYC, Intel Xeon).", "RPBE single point on a slab in our DFT code, with a search for lower electronic states, 2 runs (90 to 99 atoms): 55 to 205 s each on 16 vCPUs (Intel Xeon).", "searches for saddles and their ends with a learned potential, and not DFT (99 atoms): 31 s on one shared H100.", "rev-vdW-DF2 force constants of an adsorbate by finite differences in our DFT code, 2 runs (99 atoms): 464 to 563 s each on 16 vCPUs (AMD EPYC, Intel Xeon)."]}